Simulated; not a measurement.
{"material": "amorphous SiO₂/largely crystalline HfO₂ with an oxide layer of 75% Be and 25% Ce", "family": "dipole layers between amorphous silica and largely crystalline hafnia", "design": {"dopant": "Be", "codopant": "Ce", "share": 25}, "added_cations_1e14_per_cm2": {"Be": 5.44, "Ce": 1.81}, "method": "Learned potentials made this structure. NEP89 quenched the two films, and PET-MAD relaxed them, and then, with every mass set to 25 u, melted the middle of the stack at 5000 K, held it at 3200 K for 4.5 ps, cooled it to 1400 K in 9 ps and then to 100 K, and relaxed it. r²SCAN at 500 eV (PAW, Γ point, dipole correction) then relaxed it for up to 12 steps, towards 0.12 eV/Å. Atoms tagged 0 stayed where the potentials put them, and those tagged 2 moved as one body. The undoped stacks' and crystalline oxides' values were calculated beforehand in the DFT code, with the same PAW files. A threshold shift is the vacuum step of a blank, which is the same stack with a layer of HfO₂, less this stack's.", "check_against_measurements": "This method missed its check: for six elements, differences between mean shifts were 0.32 V off, where 0.25 was allowed and predicting no change gives 0.44. That supports a large change's direction, and not its size. The other quantities are unchecked. No measured shift was compared for Be. No measured shift was compared for Ce.", "limits": "There is no silicon channel, gate metal or fixed charge, and the layer was put at the interface by hand. The potentials have no explicit long-range electrostatics. PET-MAD's energies favour large dipoles more than r²SCAN's do, so it probably exaggerates differences between layers. The slab's free faces can set its gap. The melt's height is fixed by an assumed volume for each oxide, which the added thickness mostly repeats.", "note": "This is one small glass. Its step scatters from glass to glass by 0.6 to 1.2 V, depending on the layer, so only the mean of many is a prediction. A state's shares are as the DFT code divides it among the atoms, and another division would give other shares.", "zero_of_the_shifts": "The blank only adds HfO₂ to HfO₂, which should shift nothing, yet its vacuum step lies 0.26 ± 0.05 V from that of the stack with no layer, for an unknown cause. So the zero of these shifts is unsure by about that much, and those from the blank were mostly more negative than the measured ones. This layer's mean shift is negative from the blank and positive from the stack with no layer, so the calculation doesn't show which way it moves a threshold.", "threshold_shift_of_all_cells_V": {"mean": -0.1, "standard_error": 0.067, "cells": 124, "mean_from_the_stack_with_no_layer": 0.153}, "r2SCAN": {"vacuum_step_hafnia_less_silica_eV": -0.503, "slab_gap_eV": 0.398, "highest_filled_state_shares": {"O": 0.95, "Si": 0.0, "Hf": 0.05, "Ce": 0.0, "Be": 0.0}, "lowest_empty_state_shares": {"O": 0.04, "Si": 0.0, "Hf": 0.0, "Ce": 0.96, "Be": 0.0}, "threshold_shift_V": -1.142, "largest_force_left_eV_per_angstrom": 0.183, "dopants": {"Be": {"effective_coordination_number": 3.14, "oxygen_bond_angstrom": 1.564, "share_of_its_oxygens_on_Si": 0.29, "share_of_its_oxygens_on_Hf": 0.76}, "Ce": {"effective_coordination_number": 4.64, "oxygen_bond_angstrom": 2.211, "share_of_its_oxygens_on_Si": 0.64, "share_of_its_oxygens_on_Hf": 0.45}}, "Si_O_Si_bridges": 42, "oxygens_on_one_Si": 13, "O_O_bonds": 0}, "structure_from_the_learned_potentials": {"cell_angstrom": [10.5, 10.5, 28.0], "elements": "O Si Si O O Si Si O O Si O O Si O O O O O Si O O O O O O O O O Si O O Si O O O Si Si O O O Si O O O Si O O Si O O Si Si Si O Si O O O O Si O O Si Si Si O Si Si O O O O O O Hf O Hf Hf O O O O Hf Hf O Hf O O O O O O Hf Hf O O Hf Hf O O Hf O O Hf Hf O O O O Hf Hf O O Hf O O Hf O O O O O Hf O O Hf O Hf O Hf O O O O Hf O O O Hf O O O O Hf O Ce O O O Be O Ce O O Be Be O O Be Be O Be", "tags": "011101000001011010001111010101010000000011110111101000111001010111011001112211222121221112221211221122122221111211211122121212111222221211221121111111111111111111", "positions_angstrom": [[0.079, 10.281, 7.674], [9.23, 2.15, 10.87], [7.032, 5.795, 11.038], [1.016, 3.64, 9.852], [1.404, 2.57, 7.47], [6.977, 3.423, 9.119], [5.028, 10.358, 7.038], [2.867, 2.865, 5.36], [10.083, 4.404, 7.694], [9.795, 4.608, 6.082], [2.537, 8.238, 8.442], [8.475, 3.109, 9.746], [1.362, 2.436, 5.849], [8.602, 9.584, 12.153], [4.66, 0.518, 10.993], [9.0, 10.304, 5.515], [8.099, 7.088, 10.912], [5.268, 10.115, 8.618], [1.043, 3.939, 8.27], [8.203, 4.44, 5.731], [8.866, 9.168, 9.462], [5.598, 6.392, 11.505], [2.177, 1.909, 12.789], [1.261, 8.546, 10.6], [4.459, 1.349, 6.735], [3.778, 0.482, 14.542], [0.972, 0.906, 5.458], [4.241, 8.382, 10.383], [0.024, 10.211, 6.037], [1.826, 4.421, 12.165], [4.045, 9.175, 6.505], [4.696, 2.158, 10.886], [6.815, 3.069, 7.514], [0.403, 8.743, 5.515], [2.076, 5.134, 7.875], [9.358, 0.05, 8.726], [3.682, 5.298, 8.097], [0.218, 3.483, 5.322], [10.279, 6.094, 5.632], [7.656, 1.917, 5.396], [4.219, 6.825, 10.788], [8.424, 6.834, 15.298], [2.012, 8.748, 13.309], [3.158, 2.619, 10.611], [0.621, 7.326, 6.256], [3.924, 5.683, 9.67], [8.141, 1.958, 12.012], [5.143, 9.722, 10.172], [6.57, 9.241, 10.688], [2.228, 7.192, 6.045], [7.97, 10.162, 13.59], [4.264, 2.882, 6.206], [7.805, 0.562, 6.26], [8.265, 0.832, 7.805], [2.451, 1.458, 14.316], [5.748, 2.537, 9.689], [6.832, 5.009, 9.597], [6.435, 10.212, 6.256], [4.238, 3.925, 7.464], [1.596, 7.856, 12.073], [4.31, 6.599, 7.344], [0.826, 6.252, 9.886], [3.308, 7.849, 7.054], [1.769, 2.912, 11.488], [1.166, 7.672, 9.164], [9.823, 0.943, 9.979], [7.058, 3.302, 5.943], [8.081, 8.767, 10.845], [2.976, 6.753, 11.894], [5.545, 3.432, 5.327], [0.199, 7.421, 7.84], [0.027, 2.732, 11.718], [9.164, 0.011, 14.588], [4.307, 7.238, 19.069], [4.163, 3.742, 21.152], [0.281, 3.745, 22.627], [5.229, 8.995, 18.419], [5.342, 5.568, 18.381], [5.579, 5.497, 20.67], [3.049, 5.492, 20.864], [2.723, 0.241, 22.675], [7.719, 4.808, 12.133], [6.827, 1.991, 22.253], [0.317, 5.49, 18.544], [8.3, 5.492, 20.865], [6.828, 8.991, 22.253], [4.514, 1.727, 17.057], [4.352, 7.58, 15.226], [8.298, 8.885, 16.848], [7.972, 7.24, 22.676], [5.532, 3.745, 22.625], [5.576, 1.995, 20.667], [3.166, 3.315, 17.254], [1.578, 8.99, 22.254], [7.981, 4.012, 14.931], [9.584, 3.676, 19.006], [1.578, 5.491, 22.255], [4.164, 7.242, 21.154], [6.785, 3.958, 18.145], [9.597, 7.106, 18.868], [1.578, 1.991, 22.253], [0.282, 0.245, 22.626], [6.925, 9.022, 14.036], [9.415, 3.742, 21.153], [9.414, 7.244, 21.153], [0.281, 7.246, 22.629], [0.327, 1.996, 20.669], [3.396, 9.432, 17.398], [9.673, 0.387, 18.968], [6.634, 7.893, 15.633], [9.734, 7.426, 16.768], [3.05, 8.991, 20.865], [9.628, 1.972, 16.952], [8.401, 3.596, 16.938], [7.973, 0.241, 22.675], [5.83, 9.719, 16.493], [6.967, 3.04, 13.27], [4.348, 3.583, 18.994], [2.722, 7.239, 22.677], [3.049, 1.994, 20.864], [7.093, 1.755, 16.79], [8.299, 8.993, 20.865], [5.534, 0.952, 15.394], [2.724, 3.741, 22.678], [0.41, 6.815, 12.494], [9.413, 0.243, 21.152], [5.31, 2.931, 12.153], [5.846, 1.986, 18.579], [6.944, 0.993, 13.873], [4.163, 0.243, 21.152], [5.531, 0.246, 22.625], [0.329, 5.496, 20.67], [8.3, 1.993, 20.863], [5.531, 7.245, 22.628], [8.351, 0.23, 17.476], [0.328, 8.995, 20.669], [2.826, 2.878, 15.16], [6.852, 0.153, 18.784], [6.828, 5.491, 22.254], [5.578, 8.995, 20.67], [4.363, 0.352, 19.091], [6.272, 7.211, 17.596], [7.974, 3.741, 22.677], [0.366, 2.036, 18.577], [9.503, 5.244, 16.98], [10.267, 5.215, 11.314], [1.314, 0.577, 15.006], [5.418, 2.925, 14.702], [0.356, 8.882, 15.82], [4.673, 6.111, 14.767], [2.124, 1.418, 17.88], [2.564, 8.708, 15.517], [4.196, 5.003, 16.845], [3.806, 5.096, 13.934], [4.083, 3.673, 14.492], [7.659, 5.558, 14.855], [1.535, 3.858, 18.201], [1.143, 6.708, 17.184], [2.87, 5.348, 12.779], [0.062, 10.204, 15.027], [6.201, 6.021, 14.797], [3.284, 0.413, 17.938]]}, "structure_after_r2SCAN": {"cell_angstrom": [10.5, 10.5, 28.0], "elements": "O Si Si O O Si Si O O Si O O Si O O O O O Si O O O O O O O O O Si O O Si O O O Si Si O O O Si O O O Si O O Si O O Si Si Si O Si O O O O Si O O Si Si Si O Si Si O O O O O O Hf O Hf Hf O O O O Hf Hf O Hf O O O O O O Hf Hf O O Hf Hf O O Hf O O Hf Hf O O O O Hf Hf O O Hf O O Hf O O O O O Hf O O Hf O Hf O Hf O O O O Hf O O O Hf O O O O Hf O Ce O O O Be O Ce O O Be Be O O Be Be O Be", "tags": "011101000001011010001111010101010000000011110111101000111001010111011001112211222121221112221211221122122221111211211122121212111222221211221121111111111111111111", "positions_angstrom": [[0.079, 10.281, 7.674], [9.119, 2.138, 10.807], [6.973, 5.758, 10.994], [0.929, 3.534, 9.808], [1.404, 2.57, 7.47], [6.929, 3.414, 9.096], [5.028, 10.358, 7.038], [2.867, 2.865, 5.36], [10.083, 4.404, 7.694], [9.795, 4.608, 6.082], [2.537, 8.238, 8.442], [8.438, 3.137, 9.685], [1.362, 2.436, 5.849], [8.612, 9.424, 12.123], [4.603, 0.523, 10.956], [9.0, 10.304, 5.515], [8.052, 7.031, 10.795], [5.268, 10.115, 8.618], [1.043, 3.939, 8.27], [8.203, 4.44, 5.731], [8.864, 9.155, 9.427], [5.574, 6.384, 11.504], [1.981, 1.692, 12.354], [1.216, 8.47, 10.596], [4.459, 1.349, 6.735], [3.512, 0.293, 14.083], [0.972, 0.906, 5.458], [4.224, 8.378, 10.401], [0.024, 10.211, 6.037], [1.754, 4.335, 12.014], [4.045, 9.175, 6.505], [4.609, 2.154, 10.743], [6.815, 3.069, 7.514], [0.403, 8.743, 5.515], [2.076, 5.134, 7.875], [9.358, 0.05, 8.726], [3.682, 5.298, 8.097], [0.218, 3.483, 5.322], [10.279, 6.094, 5.632], [7.656, 1.917, 5.396], [4.2, 6.82, 10.789], [8.248, 6.599, 14.82], [1.914, 8.577, 13.335], [3.109, 2.64, 10.367], [0.621, 7.326, 6.256], [3.911, 5.684, 9.663], [7.951, 1.8, 11.812], [5.121, 9.72, 10.168], [6.566, 9.253, 10.658], [2.228, 7.192, 6.045], [7.76, 9.913, 13.461], [4.264, 2.882, 6.206], [7.805, 0.562, 6.26], [8.265, 0.832, 7.805], [2.166, 1.212, 13.905], [5.736, 2.462, 9.607], [6.735, 4.991, 9.554], [6.435, 10.212, 6.256], [4.238, 3.925, 7.464], [1.548, 7.755, 12.052], [4.31, 6.599, 7.344], [0.787, 6.186, 9.859], [3.308, 7.849, 7.054], [1.684, 2.875, 11.243], [1.167, 7.619, 9.158], [9.826, 0.961, 9.959], [7.058, 3.302, 5.943], [8.054, 8.703, 10.774], [2.924, 6.679, 11.843], [5.545, 3.432, 5.327], [0.199, 7.421, 7.84], [-0.183, 2.845, 11.676], [8.806, -0.274, 14.65], [4.019, 6.903, 18.608], [3.874, 3.42, 20.704], [-0.008, 3.422, 22.178], [4.991, 8.682, 18.031], [5.134, 5.249, 18.006], [5.289, 5.174, 20.221], [2.76, 5.169, 20.416], [2.434, -0.082, 22.226], [7.681, 4.754, 12.05], [6.537, 1.669, 21.804], [0.046, 5.146, 18.122], [8.011, 5.17, 20.416], [6.538, 8.668, 21.804], [4.235, 1.354, 16.653], [4.2, 7.173, 15.148], [7.976, 8.494, 16.557], [7.683, 6.918, 22.228], [5.243, 3.422, 22.176], [5.286, 1.672, 20.219], [2.921, 2.992, 16.828], [1.289, 8.667, 21.806], [7.847, 3.737, 14.629], [9.337, 3.375, 18.56], [1.288, 5.168, 21.807], [3.875, 6.92, 20.705], [6.541, 3.634, 17.82], [9.403, 6.799, 18.442], [1.288, 1.669, 21.804], [-0.008, -0.078, 22.178], [6.674, 8.762, 13.733], [9.125, 3.42, 20.704], [9.124, 6.921, 20.704], [-0.008, 6.924, 22.18], [0.038, 1.673, 20.221], [3.145, 9.123, 17.023], [9.418, 0.07, 18.498], [6.376, 7.551, 15.308], [9.441, 7.153, 16.382], [2.761, 8.668, 20.416], [9.409, 1.698, 16.535], [8.162, 3.281, 16.629], [7.684, -0.082, 22.227], [5.585, 9.403, 16.129], [6.791, 2.813, 13.124], [4.063, 3.288, 18.536], [2.433, 6.916, 22.229], [2.76, 1.671, 20.415], [6.855, 1.476, 16.41], [8.01, 8.67, 20.416], [5.217, 0.584, 14.997], [2.434, 3.419, 22.23], [0.364, 6.7, 12.465], [9.124, -0.08, 20.703], [5.145, 3.013, 11.989], [5.61, 1.63, 18.163], [6.743, 0.742, 13.585], [3.873, -0.08, 20.703], [5.242, -0.076, 22.177], [0.039, 5.174, 20.222], [8.01, 1.671, 20.414], [5.242, 6.923, 22.18], [8.118, -0.086, 16.977], [0.038, 8.673, 20.22], [2.593, 2.619, 14.748], [6.625, -0.155, 18.349], [6.539, 5.168, 21.806], [5.289, 8.673, 20.221], [4.122, 0.041, 18.663], [6.102, 6.873, 17.297], [7.684, 3.418, 22.229], [0.128, 1.696, 18.137], [9.232, 4.983, 16.583], [10.16, 5.148, 11.291], [0.887, 0.525, 14.511], [5.215, 2.607, 14.464], [0.118, 8.695, 15.645], [4.462, 5.575, 14.933], [1.891, 1.119, 17.438], [2.229, 7.924, 15.527], [4.017, 4.712, 16.369], [3.67, 4.833, 13.765], [3.9, 3.354, 14.132], [7.503, 5.275, 14.533], [1.273, 3.557, 17.716], [0.948, 6.392, 16.687], [2.817, 5.22, 12.626], [-0.154, 9.998, 14.813], [6.025, 5.602, 14.682], [3.089, 0.142, 17.465]]}, "run_times": ["melt and quench of 2 cells with the learned potential PET-MAD, 64 runs (162 atoms): 1,854 to 4,591 s each on 4 vCPUs (AMD EPYC, Intel Xeon).", "r²SCAN relaxation, 128 runs (162 atoms): 320 to 6,192 s each on 16 vCPUs (AMD EPYC, Intel Xeon).", "HSE06 single point, 4 runs (162 atoms): 455 to 1,738 s each on 16 vCPUs (AMD EPYC, Intel Xeon)."]}